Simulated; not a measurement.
{"material": "amorphous Ge₁₃S₆₄Se₂₃", "family": "infrared chalcogenide glasses", "design": {"base": "S", "second": "Ge", "second_percent": 13, "third": "Se", "third_percent": 23, "fourth": null, "fourth_percent": 0}, "nominal_atomic_percent": {"Ge": 13.0, "S": 64.0, "Se": 23.0}, "method": "One cell of this glass, which learned potentials quenched from the melt and DFT then relaxed. One cell's values scatter about the glass's. The melts were cooled under a load, which was chosen to bring six trial glasses near their measured densities. So fast a quench leaves more disorder than a real glass has, and the composition may really crystallise or unmix. VASP then calculated the cells in r²SCAN+rVV10 at one k-point, without spin. A cell counts as relaxed if no force is over 0.15 eV/Å. A learned potential proposes how the ions follow a strain or a field, and directions in which it slides are pinned. That can leave one cell's modulus a fifth too high. The moduli are Voigt's averages, an upper bound. Neighbours are counted within 0.4 Å of the sum of their covalent radii but not across four-membered rings, and their means are over the atoms. The mean bond length averages each kind of bond's median. The formation energy is from the elements' crystals and molecules, whose runs had their own cutoff and k-meshes, with no correction. The electrons' responses are plain r²SCAN's. The spectrum is of independent electrons on a finer mesh, with the empty bands raised by HSE06's shift. Tauc's line is fitted where α is 100,000 to 400,000 per cm. The index is at 1550 nm, from that spectrum alone. The index leaves out the defects' absorption, below the Tauc gap or under 0.25 eV in r²SCAN. A nearly gapless cell's index can be a fifth from the others'.", "check_against_measurements": {"summary": "Against measurements on chalcogenide films and glasses, this method's mean error, and its root-mean-square error in a change, were: density 3% low and 4% (32 cases, and 1 with no value); Young's modulus 14% low and 20% (32 cases); index 7% high and 11% (18 cases); dielectric constant κ 4% high and 24% (8 cases, and 2 with no value); Tauc gap 22% low and 29% (27 cases). Over amorphous materials of all sorts, they were 1% high and 2% for 50 bond lengths, and 1% high and 13% for 53 coordination numbers. Between like materials the Tauc gap did no better than predicting no change. There were too few cases to judge dielectric constant κ. No formation energy or thermal conductivity was compared.", "properties": {"density": {"bar": "met", "least_change_taken_as_resolved": "10%"}, "Young's modulus": {"bar": "missed, with an error in a change of 20%, against a bar of 13% and 44% for predicting no change", "least_change_taken_as_resolved": "22%"}, "refractive index": {"bar": "missed, with an error in a change of 11%, against a bar of 3.5% and 22% for predicting no change", "least_change_taken_as_resolved": "13%"}, "mean bond length": {"bar": "missed, with an error in a change of 2.7% among films, against a bar of 2% and 22% for predicting no change", "least_change_taken_as_resolved": "4%"}, "mean coordination number": {"bar": "missed, with an error in a change of 13% (15% among films), against a bar of 10% and 69% for predicting no change", "least_change_taken_as_resolved": "17%"}}, "failed": {"Tauc gap, between like materials": "an error in a change of 29%, against a bar of 9% and 24% for predicting no change"}}, "atoms_in_the_cell": {"Ge": 13, "S": 64, "Se": 23}, "density_g_per_cm3": 2.927, "youngs_modulus_gpa": 12.528, "mean_coordination": 2.26, "mean_bond_length_angstrom": 2.209, "formation_energy_ev_per_atom": -0.044, "static_dielectric_constant": 6.043, "refractive_index": 2.231, "tauc_gap_ev": 2.041, "bulk_modulus_gpa": 10.816, "shear_modulus_gpa": 4.793, "electronic_dielectric_constant": 5.104, "hse06_gap_between_levels_at_gamma_ev": 2.284, "failures": [], "structure_from_the_learned_potential": {"cubic_cell_side_angstrom": 14.039, "positions_angstrom": {"Ge": [[1.622, 0.456, 5.495], [0.142, 8.958, 1.241], [2.039, 3.409, 3.544], [5.983, 13.343, 13.139], [5.269, 2.517, 12.721], [5.759, 12.112, 10.371], [12.921, 2.201, 4.224], [5.399, 6.025, 12.687], [8.322, 6.597, 11.095], [7.301, 10.413, 2.817], [7.027, 9.208, 9.028], [9.039, 12.195, 0.401], [3.797, 10.265, 8.41]], "S": [[9.599, 0.676, 9.013], [1.711, 9.436, 8.341], [0.62, 11.016, 11.041], [1.794, 1.507, 7.441], [11.486, 6.659, 4.894], [8.484, 8.77, 10.651], [9.781, 3.686, 10.405], [2.418, 6.297, 5.151], [10.787, 13.3, 1.285], [0.58, 10.681, 2.608], [11.697, 11.375, 9.469], [7.474, 2.666, 1.233], [7.192, 0.819, 5.894], [8.661, 6.436, 13.296], [11.906, 9.857, 8.106], [7.594, 8.174, 7.085], [7.203, 8.209, 3.367], [6.381, 5.563, 10.725], [2.061, 7.758, 3.83], [10.399, 3.518, 2.577], [10.289, 8.286, 4.791], [7.271, 4.474, 2.006], [12.751, 4.586, 11.807], [6.006, 6.962, 6.649], [3.567, 7.11, 12.048], [4.384, 0.737, 13.783], [13.852, 13.457, 13.555], [4.543, 4.312, 13.877], [4.513, 10.263, 6.272], [13.437, 0.313, 5.27], [12.447, 7.779, 12.445], [2.815, 1.329, 3.83], [4.643, 8.974, 1.628], [11.745, 11.421, 5.102], [9.344, 5.162, 2.451], [7.283, 13.482, 0.897], [12.623, 10.757, 11.197], [1.775, 9.015, 13.781], [0.052, 14.029, 10.109], [5.203, 10.895, 2.128], [13.01, 1.728, 2.015], [0.607, 4.721, 8.052], [6.479, 2.423, 4.832], [4.933, 8.749, 9.607], [0.192, 3.923, 4.697], [6.864, 7.334, 13.794], [11.426, 0.945, 8.123], [13.5, 3.55, 1.264], [1.374, 9.24, 10.363], [10.928, 13.787, 12.161], [7.51, 4.078, 5.446], [12.434, 5.84, 13.337], [2.026, 11.65, 1.51], [7.291, 11.42, 8.879], [3.774, 12.279, 9.356], [3.617, 4.827, 4.308], [10.475, 0.724, 13.873], [8.745, 10.147, 1.124], [2.104, 12.335, 5.323], [9.885, 5.627, 9.821], [4.872, 1.725, 8.977], [12.765, 5.446, 7.873], [5.148, 7.981, 3.351], [6.588, 0.034, 11.087]], "Se": [[11.989, 8.893, 0.222], [10.678, 2.781, 4.755], [5.484, 11.116, 12.522], [7.636, 2.696, 13.019], [1.511, 5.661, 9.829], [0.32, 6.989, 2.551], [1.659, 3.578, 1.166], [3.731, 2.594, 7.361], [1.126, 13.646, 1.234], [2.237, 6.82, 13.796], [8.548, 2.595, 8.833], [4.095, 2.994, 10.691], [1.097, 0.432, 11.918], [13.247, 10.757, 6.569], [11.463, 9.82, 3.641], [7.981, 11.501, 4.852], [9.463, 12.05, 12.123], [8.712, 13.745, 4.651], [0.885, 4.122, 11.504], [4.333, 12.341, 5.673], [13.036, 7.135, 6.418], [12.818, 1.829, 9.569], [6.495, 4.902, 7.295]]}}, "structure_relaxed_by_dft": {"cubic_cell_side_angstrom": 13.977, "positions_angstrom": {"Ge": [[1.638, 0.497, 5.459], [0.346, 9.086, 1.2], [1.984, 3.437, 3.52], [5.915, 13.182, 13.109], [5.184, 2.409, 12.673], [5.746, 11.993, 10.304], [12.819, 2.173, 4.212], [5.365, 5.916, 12.573], [8.327, 6.529, 11.023], [7.261, 10.264, 2.802], [7.027, 9.126, 8.933], [8.996, 12.051, 0.44], [3.808, 10.16, 8.284]], "S": [[9.535, 0.677, 8.984], [1.719, 9.32, 8.265], [0.717, 11.095, 10.865], [1.844, 1.691, 7.318], [11.65, 6.571, 4.788], [8.468, 8.711, 10.581], [9.783, 3.658, 10.625], [2.309, 6.282, 5.186], [10.736, 13.193, 1.324], [0.903, 10.705, 2.657], [11.695, 11.646, 9.451], [7.289, 2.561, 1.299], [7.046, 0.722, 5.853], [8.629, 6.323, 13.23], [11.599, 10.086, 8.129], [7.599, 8.108, 6.977], [7.227, 8.056, 3.353], [6.395, 5.447, 10.629], [2.089, 7.793, 3.896], [10.246, 3.515, 2.603], [10.419, 8.07, 4.327], [7.068, 4.394, 2.018], [12.753, 4.708, 11.754], [6.02, 6.875, 6.575], [3.569, 7.057, 11.932], [4.298, 0.634, 13.75], [13.631, 13.324, 13.484], [4.423, 4.225, 13.765], [4.503, 10.168, 6.13], [13.383, 0.309, 5.284], [12.526, 7.893, 12.399], [2.743, 1.327, 3.709], [4.646, 8.763, 1.628], [11.679, 11.326, 4.981], [9.096, 5.091, 2.513], [7.217, 13.315, 0.939], [12.659, 10.927, 11.106], [1.943, 9.077, 13.635], [0.165, 0.244, 9.97], [5.133, 10.691, 2.182], [12.859, 1.813, 1.981], [0.693, 4.813, 7.866], [6.523, 2.402, 4.806], [4.942, 8.651, 9.517], [0.14, 3.925, 4.677], [6.835, 7.219, 13.705], [11.254, 1.161, 8.012], [13.368, 3.669, 1.331], [1.385, 9.249, 10.299], [10.725, 13.826, 12.138], [7.648, 3.934, 5.579], [12.464, 5.959, 13.292], [2.147, 11.829, 1.483], [7.294, 11.344, 8.799], [3.778, 12.172, 9.241], [3.553, 4.813, 4.383], [10.322, 0.705, 13.908], [8.723, 9.972, 1.123], [2.115, 12.301, 5.401], [9.923, 5.517, 9.815], [4.916, 1.658, 8.915], [12.645, 5.107, 7.823], [5.181, 7.759, 3.313], [6.553, 13.944, 11.077]], "Se": [[12.108, 9.064, 0.21], [10.58, 2.688, 4.786], [5.428, 10.96, 12.43], [7.541, 2.586, 13.023], [1.511, 5.766, 9.667], [0.48, 7.061, 2.448], [1.594, 3.656, 1.149], [3.853, 2.637, 7.284], [0.944, 13.676, 1.215], [2.309, 6.86, 13.785], [8.37, 2.54, 9.282], [4.088, 2.903, 10.618], [0.889, 0.575, 11.957], [13.064, 10.648, 6.551], [11.672, 9.741, 3.478], [7.943, 11.373, 4.837], [9.415, 11.961, 12.098], [8.662, 13.612, 4.701], [0.932, 4.232, 11.359], [4.368, 12.272, 5.6], [12.26, 7.072, 6.938], [12.718, 1.962, 9.469], [6.582, 4.859, 7.312]]}}, "run_times": ["melt and quench on a learned NEP in LAMMPS, and an anneal on PET-MAD-S 1.6, 6 runs (100 atoms): 1,161 to 1,206 s each on 4 vCPUs (AMD EPYC).", "r²SCAN+rVV10 relaxation in VASP, 6 runs (100 atoms): 312 to 2,002 s each on 16 vCPUs (AMD EPYC, Intel Xeon).", "r²SCAN response to a field in VASP, 4 runs (100 atoms): 1,005 to 2,831 s each on 16 vCPUs (AMD EPYC, Intel Xeon).", "r²SCAN+rVV10 force constants in VASP, 4 runs (100 atoms): 421 to 853 s each on 16 vCPUs (AMD EPYC, Intel Xeon).", "r²SCAN+rVV10 elastic constants in VASP, 6 runs (100 atoms): 709 to 1,037 s each on 16 vCPUs (AMD EPYC, Intel Xeon).", "HSE06 levels in VASP, 4 runs (100 atoms): 95 to 291 s each on 16 vCPUs (AMD EPYC).", "r²SCAN optical spectrum in VASP, 4 runs (100 atoms): 483 to 929 s each on 16 vCPUs (AMD EPYC, Intel Xeon)."]}